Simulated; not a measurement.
{"material": "amorphous Si at 2.285 g/cm³", "nominal_atomic_percent": {"Si": 100.0}, "how_its_cells_were_made": "Learned potentials (NEPs) cooled 6 melts of about 100 atoms (starting temperature 1800 to 2000 K) at 1.6 to 100 K/ps, at the stated density. Of several coolings of each, the amorphous one of lowest energy was annealed by the learned potential PET-MAD. The amorphous ones were 6 from NEP89. VASP, in r²SCAN+rVV10 without spin, then relaxed each glass's atoms at 0 K. Springs hindered gas molecules from forming while it was hot. The density is an input. So fast a quench leaves far more dangling bonds than a real film has, and the composition may really crystallise or unmix.", "cell": "Number 6 of 6. One cell's values scatter about the glass's.", "atoms_in_the_cell": {"Si": 100}, "structure": {"method": "A learned potential's quench, last relaxed in r²SCAN+rVV10 by our DFT code.", "cubic_cell_side_angstrom": 12.685, "positions_angstrom": {"Si": [[2.98, 10.88, 5.51], [10.39, 2.51, 0.59], [7.44, 8.84, 2.37], [9.44, 8.83, 3.67], [5.49, 1.46, 6.55], [11.05, 1.26, 7.6], [1.97, 1.21, 4.31], [0.94, 10.77, 2.63], [2.0, 0.12, 6.38], [7.41, 6.14, 4.54], [0.97, 3.23, 4.7], [9.93, 10.64, 5.13], [0.99, 9.75, 4.8], [5.26, 5.22, 9.67], [11.64, 6.04, 5.33], [3.34, 11.42, 12.09], [12.16, 2.62, 9.28], [2.88, 6.37, 4.07], [5.4, 9.25, 3.46], [10.44, 1.91, 5.43], [0.03, 12.27, 7.56], [9.19, 7.94, 9.42], [12.02, 10.23, 6.45], [0.75, 7.35, 4.37], [8.94, 0.09, 10.86], [10.55, 10.21, 0.87], [1.86, 8.21, 9.53], [10.03, 0.02, 3.95], [2.11, 0.1, 2.27], [5.22, 3.47, 5.35], [8.82, 4.36, 10.08], [11.48, 3.79, 4.47], [3.47, 2.05, 9.98], [8.29, 6.51, 11.02], [4.38, 12.41, 1.54], [2.16, 3.62, 6.69], [8.96, 0.57, 8.57], [7.38, 2.12, 7.72], [6.05, 9.17, 5.77], [7.61, 10.82, 11.26], [9.58, 4.86, 7.84], [8.19, 10.33, 0.73], [0.3, 0.44, 9.79], [7.31, 3.89, 4.52], [1.81, 3.79, 1.08], [5.96, 6.78, 11.34], [12.51, 8.41, 8.05], [12.25, 6.52, 10.23], [4.5, 10.33, 7.18], [6.75, 3.4, 9.54], [7.22, 1.16, 12.14], [4.55, 11.4, 3.74], [8.73, 3.25, 6.23], [5.49, 8.73, 10.13], [3.9, 8.49, 8.46], [3.85, 2.58, 3.72], [7.67, 10.81, 5.85], [3.8, 7.83, 2.35], [4.7, 6.42, 7.73], [4.93, 2.19, 1.7], [11.28, 12.4, 11.2], [6.9, 12.24, 1.23], [1.8, 5.83, 9.93], [10.87, 4.17, 2.23], [3.76, 5.2, 6.01], [8.14, 3.01, 0.58], [1.29, 1.53, 0.58], [7.14, 2.56, 2.6], [5.07, 6.28, 0.91], [11.79, 0.73, 0.56], [1.79, 8.87, 1.32], [10.68, 8.13, 1.79], [7.75, 0.44, 3.24], [5.27, 10.9, 10.88], [7.03, 6.51, 2.26], [11.8, 5.94, 7.72], [5.71, 1.41, 10.29], [6.27, 12.49, 4.94], [7.59, 9.51, 9.38], [8.76, 5.11, 1.5], [1.67, 9.62, 11.74], [11.31, 8.66, 10.01], [2.35, 4.28, 3.25], [4.05, 4.12, 0.4], [0.78, 4.42, 8.34], [11.5, 11.84, 2.24], [3.32, 1.69, 7.57], [5.56, 12.01, 8.82], [0.19, 7.36, 2.08], [9.52, 7.06, 5.14], [3.44, 4.29, 10.79], [8.76, 6.98, 7.35], [6.59, 7.07, 6.56], [11.94, 10.21, 11.64], [10.71, 3.36, 11.07], [2.16, 0.6, 11.25], [9.7, 6.69, 0.16], [0.01, 5.24, 1.13], [7.69, 11.37, 8.05], [11.38, 5.41, 11.94]]}}, "density": {"method": "It's an input.", "g_per_cm3": 2.29}, "pressure": {"method": "The static pressure at that density, in r²SCAN+rVV10 by our DFT code.", "known_error": "It was within 1.5 GPa of VASP's in 19 films. It depends on the quench, and isn't a prediction of a deposited film's stress.", "gpa": 0.2}, "thermal_conductivity": {"method": "Calculated by the harmonic theory of Allen and Feldman, in r²SCAN+rVV10 without spin, by our plane-wave PAW DFT code. That relaxed the cell's atoms again at its volume, to 0.003 eV/Å, and found its force constants by perturbation theory, at 500 eV and the k-point (¼, ¼, ¼). They were interpolated to 4×4×4 wavevectors. The long-ranged forces of the Born charges are left out in this cell, where the filled and empty levels at that k-point, which may be a defect's, lie within 0.5 eV, and the levels there are smeared by 0.05 eV. A mode's diffusivity sums its couplings to the others by the heat flux, and we gave that sum's delta function a Gaussian's standard deviation of 1.1 meV, which is four spacings of the lower half of the modes. The modes have Bose–Einstein statistics, and the structure is frozen at every temperature. Anharmonicity, the long free paths of sound waves, any electrons' heat and a film's interfaces are left out.", "known_error": "It failed its check, and can read far too low. For 17 films of silicon nitride, silicon and carbon at room temperature, it gave a median 0.7 of the measured value, and 0.4 to 1.0 for eight in ten. It told them apart no better than one constant does. Hydrogenated silicon came out at a third of the measured value, and a bulk diamond-like carbon at under a tenth. Three carbon films read 0.8 to 1.5 at room temperature, and 0.4 to 0.9 at 100 K.", "cautions": ["Some of these results are doubtful; see the notes after them."], "at_300_k_w_per_m_k": 0.811, "along_x_y_and_z_at_300_k_w_per_m_k": [0.81, 0.814, 0.809], "by_temperature_w_per_m_k": {"100 K": 0.497, "150 K": 0.649, "200 K": 0.733, "250 K": 0.781, "300 K": 0.811, "400 K": 0.843, "500 K": 0.86, "600 K": 0.869}, "notes_on_the_results": {"cautions": ["In this cell, halving or doubling the Gaussian changes the value at 300 K by 16%.", "In this cell, halving or doubling the Gaussian changes the value at 100 K by 23%."]}}, "run_times": ["r²SCAN+rVV10 relaxation, perturbation theory and Allen–Feldman sums in our DFT code (100 atoms): 1,444 s on 16 vCPUs (AMD EPYC)."]}